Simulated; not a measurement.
{"formula": "SnF4", "space_group": "I4/mmm", "property": "band gap under pressure", "method": {"name": "r²SCAN+rVV10, from cells of slightly less and more volume with the shape and atoms relaxed, at 0 K", "program": "dft", "known_error": "In our tests of r²SCAN on nine mostly stiff crystals without moments, the gap's dE/d ln V was on average 1.0 eV from the measured one and its dE/dP 7 meV per GPa, though a soft crystal's error per GPa can be many times that."}, "notes": ["Its molecules, chains or layers are only weakly bound to one another, so the modulus, and any slope per GPa, is rough.", "The slopes leave out spin–orbit coupling, which can change them.", "The remaining notes are on the crystal's structure and ground state.", "The gap of a halide in r²SCAN+rVV10 is typically 25 to 35% too narrow, by our tests."], "caution": "Some of these results are doubtful; see the notes after them.", "structure": {"cell": {"a": 4.062, "c": 7.671}, "sites": [["Sn", "2a", 0, 0, 0], ["F", "4c", 0, 0.5, 0], ["F", "4e", 0, 0, 0.2462]], "relaxed_in": "r²SCAN+rVV10", "starting_structure": "a measured one from the Crystallography Open Database"}, "values": {"gap_slope_with_pressure_meV_per_GPa": 33.0, "gap_slope_with_log_volume_eV": -1.5, "least_direct_gap_slope_with_log_volume_eV": -0.88, "hydrostatic_bulk_modulus_GPa": 45.4}, "ground_state": {"method": "r²SCAN+rVV10", "program": "dft", "energy_above_hull_meV_per_atom": 0, "band_gap_eV": 4.19, "band_gap_with_spin_orbit_eV": 4.2, "magnetic_order": "none"}, "notes_on_the_results": {"notes": ["With 2% less and more volume (steps of 0.02 in ln V), and the shape and atoms relaxed, the pressure changes by +0.99 and −0.83 GPa, which is a bulk modulus of 45.4 GPa. Each 1% of volume changes a by 0.13% and c by 0.73%.", "The r²SCAN+rVV10 gap changes by +34 meV when squeezed and by −26 meV when stretched, so dE/d ln V is −1.50 eV and dE/dP is 33.0 meV per GPa.", "The least direct gap changes by +20 meV when squeezed and by −15 meV when stretched, so its dE/d ln V is −0.88 eV and its dE/dP is 19.3 meV per GPa.", "A slope of under 1 eV in the volume is within the method's error, so even its sign is unsure.", "The remaining notes are on the crystal's structure and ground state.", "Learned potentials relaxed some other structures of this formula and put them higher, and DFT didn't calculate them, so one may still be lower."]}, "run_times": {"this_property": ["r²SCAN+rVV10 relaxation in a fixed cell, 5 runs (5 atoms, 600 k-points): from 7 s (1 step) to 17 s (4 steps) on 4 vCPUs (AMD EPYC), summing to 52 s.", "r²SCAN+rVV10 single point with band energies, 3 runs (5 atoms, 128 k-points): from 3 s (bands at 59 k-points) to 3 s (bands at 49 k-points) on 4 vCPUs (AMD EPYC), summing to 9 s.", "Together these used 4.1 vCPU-minutes."]}}